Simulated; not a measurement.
{"formula": "Ca2ScOsO6", "space_group": "P2_1/c", "property": "phonon spectrum", "method": {"name": "harmonic phonons by finite displacements in r²SCAN", "program": "The DFT code for the forces and phonopy 4.13 for the interpolation, with our own scripts for the force constants and sums", "known_error": "In our tests of r²SCAN on magnetic insulators, mostly with a U, the highest optical frequency at Γ, without any longitudinal shift, was typically 1% from the measured one and at worst 35% (17 crystals), and the entropy, which lacks the spins' part, up to 22% too low (4)."}, "notes": ["The force constants are from frozen waves at 8 distinct wavevectors, on a superlattice that is at least 10 Å across.", "The LO–TO splitting is from Born charges and ε∞ found by perturbation theory with PBEsol+U, on the crystal as relaxed in PBEsol+U, with a U of 2.5 eV on Os, so the longitudinal modes and the highest frequency are less sure than the rest.", "The sums over the modes are given whether or not the crystal survives to each temperature, and leave out anharmonicity, thermal expansion and the spins' part.", "An instability between the calculated wavevectors could be missed, as could a weak one to a uniform strain.", "The Debye temperature is that of a Debye spectrum with the same mean frequency, and can lie far from the usual one, which rests on the sound waves.", "The dispersion's lines are in the reciprocal axes of the conventional cell, and run from Γ up to the wave that doubles the primitive cell. A point with * is interpolated, which is least sure for the lowest branches, and can make a real mode imaginary. At ζ = 0 the longitudinal modes have their shift for that direction.", "Wavevectors q are in the reciprocal axes of the conventional cell.", "The values leave out spin–orbit coupling.", "The remaining notes are on the crystal's structure and ground state.", "With spin–orbit coupling a gap in r²SCAN is usually too narrow, so it needn't be nearer the real one than the gap without.", "The magnetic orders were compared without spin–orbit coupling, which is strong on Os, and can change which is lowest.", "r²SCAN can choose the wrong magnetic order, or give one to a crystal that really has none."], "caution": "The crystal's structure or ground state is in some doubt; see the notes after the results.", "structure": {"cell": {"a": 5.449, "b": 5.615, "c": 9.495, "beta": 124.85}, "sites": [["Ca", "4e", 0.2627, 0.0529, 0.7497], ["Sc", "2a", 0, 0, 0], ["Os", "2d", 0.5, 0, 0.5], ["O", "4e", 0.1652, 0.0299, 0.2581], ["O", "4e", 0.2573, 0.6963, 0.0476], ["O", "4e", 0.3579, 0.2118, 0.0501]], "relaxed_in": "r²SCAN", "starting_structure": "a calculated one from the Materials Project"}, "values": {"has_imaginary_modes": false, "highest_frequency_cm-1": 789, "optical_frequencies_at_gamma_cm-1": [102, 115, 145, 154, 155, 166, 170, 171, 172, 177, 182, 189, 199, 210, 213, 223, 239, 250, 252, 265, 271, 278, 286, 294, 299, 304, 305, 305, 313, 317, 320, 345, 350, 357, 373, 374, 380, 390, 417, 420, 421, 421, 424, 450, 458, 544, 551, 565, 565, 569, 577, 613, 614, 621, 731, 757, 789], "frequencies_at_zone_boundary_cm-1": {"q = (0, 0, 1/2)": [73, 73, 81, 81, 135, 135, 139, 139, 161, 161, 184, 184, 185, 185, 203, 203, 217, 217, 230, 230, 243, 243, 259, 259, 281, 281, 289, 289, 308, 308, 318, 318, 337, 337, 348, 348, 366, 366, 374, 374, 416, 416, 424, 424, 438, 438, 457, 457, 549, 549, 567, 567, 603, 603, 615, 615, 732, 732, 775, 775], "q = (1/2, 1/2, 1/2)": [95, 95, 104, 104, 143, 143, 145, 145, 150, 150, 158, 158, 159, 159, 190, 190, 201, 201, 239, 239, 250, 250, 255, 255, 269, 269, 294, 294, 312, 312, 324, 324, 342, 342, 353, 353, 380, 380, 386, 386, 398, 398, 419, 419, 454, 454, 456, 456, 557, 557, 564, 564, 579, 579, 622, 622, 731, 731, 766, 766], "q = (1/2, 0, 1/2)": [99, 99, 107, 107, 132, 132, 142, 142, 150, 150, 158, 158, 190, 190, 195, 195, 209, 209, 218, 218, 240, 240, 266, 266, 278, 278, 302, 302, 318, 318, 324, 324, 333, 333, 360, 360, 369, 369, 383, 383, 396, 396, 410, 410, 457, 457, 472, 472, 559, 559, 569, 569, 607, 607, 613, 613, 744, 744, 768, 768], "q = (0, 1/2, 0)": [104, 104, 107, 107, 129, 129, 142, 142, 162, 162, 169, 169, 175, 175, 187, 187, 202, 202, 226, 226, 257, 257, 274, 274, 282, 282, 295, 295, 303, 303, 330, 330, 342, 342, 348, 348, 369, 369, 396, 396, 400, 400, 409, 409, 448, 448, 466, 466, 565, 565, 567, 567, 607, 607, 616, 616, 747, 747, 767, 767], "q = (1/2, 0, 0)": [105, 110, 113, 116, 122, 125, 129, 140, 141, 145, 158, 176, 193, 196, 196, 200, 204, 207, 224, 226, 231, 240, 262, 272, 273, 284, 297, 302, 311, 317, 323, 336, 344, 344, 355, 357, 371, 372, 379, 389, 396, 397, 399, 409, 451, 463, 477, 481, 557, 561, 571, 572, 604, 609, 618, 624, 753, 755, 763, 768], "q = (0, 1/2, 1/2)": [106, 106, 115, 115, 119, 119, 138, 138, 147, 147, 164, 164, 199, 199, 205, 205, 207, 207, 229, 229, 239, 239, 279, 279, 282, 282, 299, 299, 316, 316, 322, 322, 331, 331, 352, 352, 380, 380, 383, 383, 403, 403, 407, 407, 448, 448, 472, 472, 563, 563, 568, 568, 615, 615, 619, 619, 756, 756, 764, 764], "q = (1/2, 1/2, 0)": [113, 113, 118, 118, 125, 125, 143, 143, 144, 144, 154, 154, 172, 172, 177, 177, 213, 213, 223, 223, 238, 238, 267, 267, 285, 285, 297, 297, 303, 303, 330, 330, 351, 351, 361, 361, 383, 383, 385, 385, 392, 392, 408, 408, 449, 449, 466, 466, 559, 559, 570, 570, 591, 591, 622, 622, 744, 744, 760, 760]}, "dispersion_cm-1": {"(ζ, 0, 0)": {"ζ = 0": [0, 0, 0, 102, 116, 145, 154, 155, 166, 170, 172, 177, 182, 182, 189, 205, 210, 213, 223, 239, 250, 252, 265, 271, 285, 294, 295, 303, 304, 305, 306, 317, 320, 337, 345, 350, 357, 374, 380, 384, 417, 418, 420, 421, 424, 450, 450, 458, 545, 551, 565, 569, 577, 613, 614, 621, 722, 731, 757, 789], "ζ = 1/4*": [65, 73, 113, 115, 122, 133, 138, 140, 149, 150, 175, 177, 178, 190, 194, 203, 207, 210, 221, 223, 238, 242, 265, 278, 285, 289, 291, 302, 313, 316, 319, 327, 334, 339, 348, 358, 361, 369, 379, 381, 401, 408, 415, 415, 440, 460, 465, 466, 552, 552, 572, 573, 598, 610, 611, 620, 734, 738, 761, 784], "ζ = 1/2": [105, 110, 113, 116, 122, 125, 129, 140, 141, 145, 158, 176, 193, 196, 196, 200, 204, 207, 224, 226, 231, 240, 262, 272, 273, 284, 297, 302, 311, 317, 323, 336, 344, 344, 355, 357, 371, 372, 379, 389, 396, 397, 399, 409, 451, 463, 477, 481, 557, 561, 571, 572, 604, 609, 618, 624, 753, 755, 763, 768]}, "(0, ζ, 0)": {"ζ = 0": [0, 0, 0, 102, 115, 145, 154, 157, 166, 171, 172, 172, 177, 182, 189, 199, 210, 219, 223, 239, 252, 257, 266, 271, 278, 286, 297, 299, 305, 305, 307, 313, 317, 332, 350, 357, 373, 374, 380, 390, 411, 417, 421, 421, 424, 436, 450, 462, 544, 565, 565, 569, 577, 613, 614, 621, 722, 731, 757, 789], "ζ = 1/4*": [58, 61, 100, 114, 125, 134, 146, 147, 158, 163, 166, 172, 176, 180, 190, 200, 203, 214, 215, 242, 243, 253, 269, 276, 281, 292, 296, 297, 306, 308, 321, 323, 323, 332, 349, 361, 362, 376, 382, 395, 404, 408, 415, 421, 434, 443, 461, 463, 562, 562, 567, 573, 574, 614, 619, 619, 731, 739, 756, 786], "ζ = 1/2": [104, 104, 107, 107, 129, 129, 142, 142, 162, 162, 169, 169, 175, 175, 187, 187, 202, 202, 226, 226, 257, 257, 274, 274, 282, 282, 295, 295, 303, 303, 330, 330, 342, 342, 348, 348, 369, 369, 396, 396, 400, 400, 409, 409, 448, 448, 466, 466, 565, 565, 567, 567, 607, 607, 616, 616, 747, 747, 767, 767]}, "(0, 0, ζ)": {"ζ = 0": [0, 0, 0, 102, 117, 145, 154, 155, 166, 170, 172, 177, 182, 189, 189, 202, 210, 213, 223, 239, 250, 252, 265, 271, 278, 294, 299, 304, 305, 305, 307, 317, 320, 335, 345, 350, 357, 374, 377, 389, 417, 420, 420, 421, 424, 439, 450, 458, 547, 551, 565, 567, 577, 613, 614, 621, 715, 731, 757, 789], "ζ = 1/4*": [39, 42, 78, 96, 108, 145, 145, 153, 160, 164, 180, 183, 184, 191, 198, 204, 205, 219, 221, 237, 245, 249, 260, 272, 275, 290, 290, 298, 305, 308, 314, 318, 330, 336, 344, 352, 360, 372, 373, 383, 416, 417, 422, 423, 428, 446, 446, 461, 547, 550, 567, 567, 585, 613, 613, 619, 722, 733, 762, 786], "ζ = 1/2": [73, 73, 81, 81, 135, 135, 139, 139, 161, 161, 184, 184, 185, 185, 203, 203, 217, 217, 230, 230, 243, 243, 259, 259, 281, 281, 289, 289, 308, 308, 318, 318, 337, 337, 348, 348, 366, 366, 374, 374, 416, 416, 424, 424, 438, 438, 457, 457, 549, 549, 567, 567, 603, 603, 615, 615, 732, 732, 775, 775]}}, "density_of_states": {"bin_width_cm-1": 40, "percent_of_modes": [0, 1, 6, 10, 9, 8, 7, 10, 9, 8, 5, 6, 0, 2, 7, 5, 0, 0, 4, 3]}, "mean_frequency_cm-1": 345, "mean_frequency_by_element_cm-1": {"Ca": 205, "Sc": 294, "Os": 199, "O": 425}, "debye_temperature_of_the_mean_frequency_K": 662, "widest_gap_cm-1": 89, "branch_groups": [{"branches": 48, "range_cm-1": [0, 481], "kinetic_energy_percent": {"O": 51, "Ca": 25, "Sc": 12, "Os": 12}}, {"branches": 8, "range_cm-1": [544, 625], "kinetic_energy_percent": {"O": 96}}, {"branches": 4, "range_cm-1": [714, 789], "kinetic_energy_percent": {"O": 96}}], "zero_point_energy_meV_per_atom": 64.2, "vibrational_free_energy_meV_per_atom": {"50 K": 64, "100 K": 63, "200 K": 55, "298 K": 39, "600 K": -47, "1000 K": -216}, "vibrational_entropy_J_per_K_mol_atoms": {"50 K": 0.8, "100 K": 4.0, "200 K": 12.1, "298 K": 19.1, "600 K": 34.3, "1000 K": 46.5}, "isochoric_heat_capacity_J_per_K_mol_atoms": {"50 K": 2.3, "100 K": 7.7, "200 K": 15.6, "298 K": 19.5, "600 K": 23.3, "1000 K": 24.3}, "isochoric_specific_heat_at_298_K_J_per_g_K": 0.473, "mean_on_site_force_constant_N_per_m": {"Ca": 115, "Sc": 257, "Os": 650, "O": 199}, "rms_displacement_along_one_axis_at_298_K_Å": {"Ca": 0.082, "Sc": 0.061, "Os": 0.049, "O": 0.079}, "rms_displacement_along_one_axis_at_0_K_Å": {"Ca": 0.048, "Sc": 0.039, "Os": 0.025, "O": 0.056}, "rms_displacement_by_axis_at_298_K_Å": {"Ca": {"a": 0.081, "b": 0.078, "c": 0.085}, "Sc": {"a": 0.062, "b": 0.061, "c": 0.062}, "Os": {"a": 0.05, "b": 0.049, "c": 0.05}, "O": {"a": 0.078, "b": 0.079, "c": 0.08}}}, "ground_state": {"method": "r²SCAN", "program": "dft", "energy_above_hull_meV_per_atom": 0, "magnetic_order": "antiferromagnetic"}, "notes_on_the_results": {"notes": ["The optical frequencies at Γ are without the shift of the longitudinal modes, which takes none above the highest.", "The zone's boundary is listed only where a wave doubles the cell. The softest mode there has 50% of its kinetic energy on Os, 23% on O, 17% on Ca and 10% on Sc, and moves the atoms mostly along a.", "The forces are those of its calculated antiferromagnetic order at 0 K.", "The remaining notes are on the crystal's structure and ground state.", "Without a U, the gap in r²SCAN of a compound with moments on an open d shell can be several times too narrow."]}, "run_times": {"this_property": ["r²SCAN single point, 145 runs (spin-polarised): from 43 s (20 atoms, 256 k-points) to 4.5 min (40 atoms, 128 k-points) on 16 vCPUs, summing to 4.4 h.", "PBEsol+U single point (20 atoms, 36 k-points, spin-polarised): 16 s on 4 vCPUs (AMD EPYC).", "PBEsol+U single point, 2 runs (20 atoms, spin-polarised): 20 s (192 k-points) and 21 s (168 k-points) on 16 vCPUs (AMD EPYC).", "PBEsol+U relaxation (20 atoms, 72 k-points, spin-polarised, 5 steps): 17 s on 16 vCPUs (AMD EPYC).", "PBEsol+U single point with band energies, 2 runs (20 atoms, 168 k-points, spin-polarised): 21 s (bands at 33 k-points) and 46 s (bands at 280 k-points) on 16 vCPUs (AMD EPYC).", "PBEsol+U DFPT permittivity and Born charges with their ground state (20 atoms, 96 k-points, further k-points of its own for the field's response, spin-polarised): 2.0 min on 16 vCPUs (AMD EPYC).", "phonopy, phonon spectrum and thermal properties from given force constants (20 atoms): 7 s on 4 vCPUs (AMD EPYC).", "phonopy, phonon density of states from given force constants (20 atoms): 4 s on 4 vCPUs (AMD EPYC).", "phonopy, phonon dispersion from given force constants (20 atoms): 2 s on 4 vCPUs (AMD EPYC).", "Together these used 71 vCPU-hours."]}}